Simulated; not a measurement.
{"formula": "MgCd2ZnSe4", "space_group": "I-4", "property": "point defect", "of": {"defect": "Mg on Zn's site"}, "method": {"name": "HSE06 supercell at one k-point, with the atoms held where r²SCAN+rVV10 left them after a search in PBEsol, and corrected for its size", "program": "VASP 6.6.1, with our DFT code for the band gap and the permittivities, and pydefect 0.10.1 for the correction", "known_error": "This sort of defect wasn't checked systematically, but donors' levels deeper than 0.1 eV were 0.3 eV from measured ones on average, and anion vacancies' 0.5 eV."}, "notes": ["Charges from +2 to −2 were calculated, in a supercell of 48 atoms whose images lie 11.1 Å apart. There, at one mean-value k-point, away from Γ, VASP relaxed 13 defect structures with PBEsol, and then, with r²SCAN+rVV10, the best at each charge that the defect held. A relaxation stops, often at its first step in the second functional, once it is predicted to gain under 4 meV more in the first or 8 meV in the second, and that gain is counted. One that runs out of steps may have up to 50 meV left. The size correction (after Kumagai and Oba) uses a static permittivity of 8.8.", "VASP then ran HSE06 on one of the defect's structures and on the perfect cell, with the atoms held. Those are the states that were stable in r²SCAN or might become so, and the hybrid hasn't tested any other charge. The valence-band top is the perfect cell's highest level, moved by r²SCAN's step from its k-point to the true top, and the gap of 2.2 eV is HSE06's by our DFT code.", "An electron that might trap itself beside it wasn't sought. Only the nearest neighbours are listed, so longer bonds may be left out.", "The remaining notes are on the crystal's structure and ground state.", "The gap in r²SCAN+rVV10 is typically 20 to 30% too narrow, by our tests."], "structure": {"cell": {"a": 5.946, "c": 11.843}, "sites": [["Mg", "2a", 0, 0, 0], ["Cd", "2b", 0, 0, 0.5], ["Cd", "2c", 0, 0.5, 0.25], ["Zn", "2d", 0, 0.5, 0.75], ["Se", "8g", 0.2299, 0.2579, 0.8716]], "relaxed_in": "r²SCAN+rVV10", "starting_structure": "a calculated one from the Open Quantum Materials Database"}, "values": {"host_band_gap_eV": 2.23, "stable_charges": [0], "transition_levels": []}, "ground_state": {"method": "r²SCAN+rVV10", "program": "our DFT code", "energy_above_hull_meV_per_atom": 12, "magnetic_order": "none"}, "notes_on_the_results": {"notes": ["The defect is neutral at every Fermi level, with no level found in the gap. No positive state was found to be stable in the gap. No negative state was found to be stable in the gap.", "Counting from the valence-band top, the study from r²SCAN+rVV10's energies, in the same gap, has no level in the gap.", "At a charge of 0, it has 4 Se at 2.55 Å, where Zn had 4 Se at 2.45 Å."]}, "run_times": {"this_property": ["Our DFT code, r²SCAN single point, 2 runs (8 atoms): 6 s (4×4×4 k-mesh) and 14 s (200 k-points) on 4 vCPUs.", "Our DFT code, r²SCAN single point with band energies, 3 runs (8 atoms): from 11 s (4×4×4 k-mesh, bands at 62 k-points) to 14 s (5×5×5 k-mesh, bands at 4 k-points) on 4 vCPUs, summing to 39 s.", "Our DFT code, HSE06 single point (8 atoms, 4×4×4 k-mesh): 39 s on 16 vCPUs (AMD EPYC).", "Our DFT code, r²SCAN DFPT Γ-point phonons, permittivity and Born charges with their ground state (8 atoms, 75 k-points, further k-points of its own for the field's response): 43 s on 16 vCPUs (AMD EPYC).", "pydefect, finite-size charge corrections, 15 runs: 2 to 3 s each on 4 vCPUs (AMD EPYC), summing to 33 s.", "Its runs, timed or not, include those on the perfect crystal, and the semilocal search for the defect's structures."]}}